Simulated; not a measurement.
{"formula": "Ba3Zn2In9", "space_group": "Immm", "property": "relaxed structure and formation energy", "method": {"name": "r²SCAN", "program": "dft", "known_error": "On alloys and other crystals with few anions or none in our tests, it missed measured formation enthalpies by 0.05 eV per atom and volumes by 1.5% on average. Its competing phases and elements may have used any of our builds. Put on one zero, their energies agreed within 0.13 meV per atom in nine of ten, but about one magnetic run in fifty ended in another state."}, "notes": ["A learned potential took the relaxation's first steps, and DFT finished it. No distortion of lower symmetry was looked for, except any that an order of spins or orbitals brings, so the crystal may be unstable against one.", "The hull is built from a list of measured and predicted phases of these elements, in the same method. Most of those were relaxed by a learned potential and then loosely by DFT, which in a few left the potential's cell as it was.", "The states at the Fermi level are averaged over about 0.1 eV.", "A label such as Ba1 counts that element's sites, in the structure's order.", "The formation energy is relative to bcc Ba, hcp Zn and tetragonal In.", "Our list of phases has no other structure of this formula, so none was compared."], "values": {"formation_energy_eV_per_atom": -0.424, "energy_above_hull_meV_per_atom": 80, "cohesive_energy_eV_per_atom": 2.61, "band_gap_eV": 0.0, "states_at_fermi_level_per_eV_per_atom": 0.42, "unenhanced_sommerfeld_coefficient_mJ_per_K2_per_mol_of_atoms": 0.99, "density_g_per_cm3": 6.58, "volume_Å3_per_atom": 28.4, "magnetic_order": "none", "dimensions_of_bonding": 3, "is_polar": false, "nearest_neighbours_Å": {"Zn–In": 2.83, "In–In": 2.98, "Ba–Zn": 3.52, "Ba–In": 3.55}, "neighbours": {"Ba1": "12 In (8 at 3.67 and 4 at 3.70 Å)", "Ba2": "2 Zn at 3.52 Å and 14 In at 3.55 to 4.02 Å", "Zn": "8 In (2 at 2.83, 4 at 3.26 and 2 at 3.35 Å, the nearest two 102° apart) and 2 Ba at 3.52 Å", "In1": "4 In at 3.17 Å, 4 Zn at 3.35 Å and 4 Ba at 3.72 Å [cuboctahedron]", "In2": "4 In (2 at 2.98, 1 at 3.07 and 1 at 3.17 Å), 2 Zn at 3.26 Å and 4 Ba (2 at 3.55, 1 at 3.70 and 1 at 3.91 Å)", "In3": "1 Zn at 2.83 Å, 4 In (2 at 2.98, 1 at 2.99 and 1 at 3.07 Å) and 5 Ba (2 at 3.67, 2 at 3.70 and 1 at 4.02 Å)"}, "lowest_mixture_of_other_formulas": [{"formula": "BaZnIn3", "space_group": "I4mm", "share_of_atoms": 0.714, "formation_energy_eV_per_atom": -0.479, "structure_is_from": "the Materials Project"}, {"formula": "BaIn4", "space_group": "I4/mmm", "share_of_atoms": 0.179, "formation_energy_eV_per_atom": -0.513, "structure_is_from": "the Materials Project"}, {"formula": "BaIn2", "space_group": "Imma", "share_of_atoms": 0.107, "formation_energy_eV_per_atom": -0.655, "structure_is_from": "the Materials Project"}], "energy_above_that_mixture_meV_per_atom": 80}, "structure": {"cell": {"a": 5.035, "b": 10.973, "c": 14.394}, "sites": [["Ba", "2a", 0, 0, 0], ["Ba", "4i", 0, 0, 0.3099], ["Zn", "4h", 0, 0.202, 0.5], ["In", "2d", 0.5, 0, 0.5], ["In", "8l", 0, 0.2807, 0.1429], ["In", "8l", 0, 0.3636, 0.3467]], "relaxed_in": "r²SCAN", "before_relaxation": {"source": "a calculated one from the Alexandria database", "space_group": "Immm", "cell": {"a": 5.023, "b": 11.341, "c": 14.333}, "sites": [["Ba", "2a", 0, 0, 0], ["Ba", "4i", 0, 0, 0.3121], ["Zn", "4h", 0, 0.1961, 0.5], ["In", "2d", 0.5, 0, 0.5], ["In", "8l", 0, 0.2784, 0.1397], ["In", "8l", 0, 0.3657, 0.345]]}}, "notes_on_the_results": {"notes": ["No moments survive from a start with parallel spins."]}, "run_times": {"relaxation_and_ground_state": ["The learned potential PET-MAD, first guess at the structure, which DFT may not use (14 atoms): 13 s on 4 vCPUs (AMD EPYC).", "r²SCAN single point, 2 runs (14 atoms): 43 s (96 k-points, light settings) and 67 s (45 k-points, spin-polarised) on 4 vCPUs (Intel Xeon).", "r²SCAN single point, 2 runs (14 atoms): 13 s (96 k-points, spin-polarised, light settings) and 15 s (288 k-points) on 16 vCPUs (Intel Xeon).", "r²SCAN relaxation (14 atoms, 96 k-points, 5 steps): 13 s on 16 vCPUs (Intel Xeon).", "r²SCAN single point with band energies (14 atoms, 135 k-points, bands at 114 k-points): 32 s on 16 vCPUs (Intel Xeon).", "Together these used 28 vCPU-minutes."]}}